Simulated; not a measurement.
{"formula": "YSc3O6", "space_group": "P2_1/m", "property": "surface energy and band edges", "of": {"face": "(3 0 -1)", "termination": "2 O, with O at 0.09 Å beneath it as cut"}, "method": {"name": "r²SCAN on a slab, with HSE06 for the band edges that are marked so", "program": "dft", "known_error": "In our tests on ten faces, ionisation energies were on average 0.4 eV off in HSE06 and 0.8 in r²SCAN, and up to 1.1 and 1.7 too low (MgO), and seven faces' affinities 0.3 and 0.4 eV off on average, and up to 0.9 and 1.2; the surface energy is untested."}, "notes": ["The band edges are the crystal's own, and leave out the face's states in the gap.", "The cut breaks 12.5 Sc–O (2.09 to 2.33 Å) and 7.5 Y–O (2.44 to 2.49 Å) bonds per nm², for the two new faces together.", "The slab is bare and stoichiometric. A learned potential (PET-OMat) chose its cut and starting positions, from which r²SCAN relaxed it, with its middle held. A reconstruction may have been missed.", "The remaining notes are on the crystal's structure and ground state.", "The gap in r²SCAN is typically 20 to 30% too narrow, by our tests."], "structure": {"cell": {"a": 8.65, "b": 3.183, "c": 8.791, "beta": 108.04}, "sites": [["Y", "2e", 0.0567, 0.25, 0.1948], ["Sc", "2e", 0.1676, 0.25, 0.5907], ["Sc", "2e", 0.4519, 0.25, 0.3308], ["Sc", "2e", 0.677, 0.25, 0.0091], ["O", "2e", 0.1179, 0.25, 0.9559], ["O", "2e", 0.3975, 0.25, 0.5584], ["O", "2e", 0.465, 0.25, 0.102], ["O", "2e", 0.7219, 0.25, 0.7703], ["O", "2e", 0.7949, 0.25, 0.2573], ["O", "2e", 0.9243, 0.25, 0.5924]], "relaxed_in": "r²SCAN", "starting_structure": "a calculated one from the Alexandria database", "slab": {"atoms": 120, "thickness_A": 17.3, "surface_cell": {"a": 3.18, "b": 25.08, "gamma": 90.0}}}, "values": {"surface_energy_J_per_m2": 1.22, "ionisation_energy_eV": 6.66, "electron_affinity_eV": 3.47, "ionisation_energy_hse06_eV": 7.39, "electron_affinity_hse06_eV": 3.12, "gap_at_face_eV": 2.85, "filled_surface_states_above_valence_top_eV": 0.34, "tensile_surface_stress_averaged_over_directions_N_per_m": 1.4, "outer_atoms_move_out_from_slab_middle_A": {"O": {"least": -0.26, "greatest": -0.16}}}, "ground_state": {"method": "r²SCAN", "program": "dft", "energy_above_hull_meV_per_atom": 42, "magnetic_order": "none"}, "run_times": {"this_property": ["The learned potential PET-OMat, first guess at the structure, which DFT may not use (20 atoms): 10 s on 4 vCPUs (Intel Xeon).", "The learned potential PET-OMat, screening and relaxations of candidate slabs, 3 runs (at most 128 atoms): from 68 s (1 face) to 6.0 min (13 faces) on 16 vCPUs, summing to 9.7 min.", "r²SCAN relaxation in a fixed cell, 6 runs (cell with vacuum): from 17 s (60 atoms, 12 k-points, 5 steps) to 51 s (60 atoms, 12 k-points, 7 steps) on 16 vCPUs (AMD EPYC), summing to 3.3 min.", "r²SCAN single point, 6 runs: from 8 s (20 atoms, 63 k-points) to 1.7 min (80 atoms, 7 k-points, cell with vacuum) on 4 vCPUs, summing to 2.8 min.", "r²SCAN single point, 7 runs (cell with vacuum): from 11 s (80 atoms, 4 k-points) to 42 s (120 atoms, 7 k-points) on 16 vCPUs (AMD EPYC), summing to 2.4 min.", "r²SCAN single point with band energies, 3 runs (cell with vacuum): from 26 s (60 atoms, 21 k-points, bands at 28 k-points) to 59 s (120 atoms, 7 k-points, bands at 16 k-points) on 16 vCPUs (AMD EPYC), summing to 2.1 min.", "r²SCAN single point with band energies, 2 runs (20 atoms, bands at 1 k-point): 7 s (36 k-points) and 8 s (30 k-points) on 4 vCPUs (AMD EPYC).", "HSE06 single point (20 atoms, 30 k-points): 11 s on 16 vCPUs (AMD EPYC).", "HSE06 single point (80 atoms, 4 k-points, cell with vacuum): 21 min on 32 vCPUs (AMD EPYC).", "HSE06 single point, 2 runs (40 atoms, 8 k-points, cell with vacuum): 4.5 to 7.5 min each on 16 vCPUs (AMD EPYC).", "Together these used 19 vCPU-hours.", "These runs were for 3 cuts of its faces together."]}}